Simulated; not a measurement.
{"formula": "ScHfGe2", "space_group": "Amm2", "property": "surface energy and work function", "of": {"face": "(0 0 1)", "terminations": ["Ge, with Hf at 0.42 Å beneath it as cut", "Ge, with Sc at 0.45 Å beneath it as cut"]}, "method": {"name": "r²SCAN on a slab", "program": "dft", "known_error": "In our r²SCAN tests, work functions were 0.2 eV too low on average and up to 0.7 (37 faces of 16 crystals), and five elements' mean surface energies within 21% of measurement; compounds' are untested."}, "notes": ["The surface stress is rough: in our test on one face of a metal, it went from 0.8 to 1.9 N/m with the mesh and the thickness.", "The cut breaks 13.6 Ge–Ge (2.67 Å), 13.6 Hf–Ge (2.99 Å), 13.6 Sc–Ge (3.02 Å) and 13.6 Sc–Hf (3.34 Å) bonds per nm², for the two new faces together.", "The slab's two sides differ, so its energy and stress are their means, and any pair of numbers is in the order of the terminations.", "The slab is bare and stoichiometric. A learned potential (PET-OMat) chose its cut and starting positions, from which r²SCAN relaxed it, with its middle held. A reconstruction may have been missed, and no other thickness was tried.", "The values leave out spin–orbit coupling."], "values": {"mean_surface_energy_J_per_m2": 1.19, "work_function_eV": [4.45, 4.63], "mean_tensile_surface_stress_averaged_over_directions_N_per_m": 2.2, "outer_atoms_move_out_from_slab_middle_A": [{"Ge": 0.04}, {"Ge": -0.01}]}, "structure": {"cell": {"a": 3.825, "b": 3.858, "c": 10.044}, "sites": [["Sc", "2a", 0, 0, 0], ["Hf", "2b", 0.5, 0, 0.2731], ["Ge", "2a", 0, 0, 0.7308], ["Ge", "2b", 0.5, 0, 0.5452]], "relaxed_in": "r²SCAN", "starting_structure": "a calculated one from the Alexandria database", "slab": {"atoms": 12, "thickness_A": 15.1, "surface_cell": {"a": 3.83, "b": 3.86, "gamma": 90.0}}}, "ground_state": {"method": "r²SCAN", "program": "dft", "energy_above_hull_meV_per_atom": 6, "magnetic_order": "none"}, "notes_on_the_results": {"notes": ["Another cut of this face gives 1.29 J/m², as the mean of its two sides."]}, "run_times": {"this_property": ["The learned potential PET-OMat, first guess at the structure, which DFT may not use (4 atoms): 9 s on 4 vCPUs (AMD EPYC).", "The learned potential PET-OMat, screening and relaxations of candidate slabs, 3 runs (at most 112 atoms): from 34 s (1 face) to 2.0 min (13 faces) on 16 vCPUs (AMD EPYC), summing to 3.3 min.", "r²SCAN relaxation in a fixed cell, 4 runs (cell with vacuum): from 15 s (12 atoms, 100 k-points, 4 steps) to 2.5 min (24 atoms, 49 k-points, 5 steps) on 16 vCPUs, summing to 4.1 min.", "r²SCAN single point, 4 runs (cell with vacuum): from 14 s (12 atoms, 210 k-points) to 84 s (16 atoms, 196 k-points) on 16 vCPUs, summing to 3.0 min.", "r²SCAN single point, 3 runs (4 atoms): from 49 s (3,332 k-points) to 99 s (2,750 k-points) on 4 vCPUs (Intel Xeon), summing to 3.7 min.", "Together these used 3.0 vCPU-hours.", "These runs were for 4 cuts of its faces together."]}}